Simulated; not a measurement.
{"formula": "Ni15Zn4Al", "space_group": "P4/mmm", "property": "relaxed structure and formation energy", "method": {"name": "r²SCAN", "program": "dft", "known_error": "On magnetic metals in our tests, it missed measured formation enthalpies by 0.08 eV per atom and volumes by 2% on average. Its competing phases and elements may have used any of our builds. Put on one zero, their energies agreed within 0.13 meV per atom in nine of ten, but about one magnetic run in fifty ended in another state."}, "notes": ["A learned potential took the relaxation's first steps, and DFT finished it. No distortion of lower symmetry was looked for, except any that an order of spins or orbitals brings, so the crystal may be unstable against one.", "The hull is built from a list of measured and predicted phases of these elements, in the same method. Most of those were relaxed by a learned potential and then loosely by DFT, which in a few left the potential's cell as it was.", "In our tests the cohesive energies of 22 transition metals missed by 0.4 eV per atom on average, and a compound carries its elements' errors in proportion.", "The states at the Fermi level are averaged over about 0.1 eV.", "A label such as Ni1 counts that element's sites, in the structure's order.", "The formation energy is relative to ferromagnetic fcc Ni, hcp Zn and fcc Al.", "Our list of phases has no other structure of this formula, so none was compared.", "r²SCAN can give a metal moments that are too large, or that the real one lacks, and can choose the wrong order."], "values": {"formation_energy_eV_per_atom": -0.168, "energy_above_hull_meV_per_atom": 18, "cohesive_energy_eV_per_atom": 4.13, "band_gap_eV": 0.0, "states_at_fermi_level_per_eV_per_atom": 0.63, "unenhanced_sommerfeld_coefficient_mJ_per_K2_per_mol_of_atoms": 1.47, "density_g_per_cm3": 8.82, "volume_Å3_per_atom": 11.01, "magnetic_order": "ferromagnetic", "kind_of_order_is_decided_in_this_method": true, "net_moment_μB_per_formula_unit": 6.77, "dimensions_of_bonding": 3, "is_polar": false, "nearest_neighbours_Å": {"Ni–Al": 2.49, "Ni–Ni": 2.49, "Ni–Zn": 2.5}, "neighbours": {"Ni1": "8 Ni at 2.49 Å and 4 Al at 2.50 Å [cuboctahedron]", "Ni2, Ni3, Ni4 and Ni6": "8 Ni at 2.50 Å and 4 Zn at 2.50 Å [cuboctahedron]", "Ni5": "8 Ni (2 at 2.49 and 6 at 2.50 Å), 2 Al at 2.49 Å and 2 Zn at 2.50 Å [cuboctahedron]", "Zn1 and Zn2": "12 Ni at 2.50 Å [cuboctahedron]", "Al": "12 Ni (8 at 2.49 and 4 at 2.50 Å) [cuboctahedron]"}, "shortest_distances_of_other_pairs_Å": {"Zn–Zn": 3.53, "Al–Al": 3.53, "Zn–Al": 3.53}, "lowest_mixture_of_other_formulas": [{"formula": "NiZn", "space_group": "P4/mmm", "share_of_atoms": 0.4, "formation_energy_eV_per_atom": -0.254, "structure_is_from": "the Materials Project"}, {"formula": "Ni", "share_of_atoms": 0.4}, {"formula": "Ni3Al", "space_group": "Pm-3m", "share_of_atoms": 0.2, "formation_energy_eV_per_atom": -0.424, "structure_is_from": "the Materials Project"}], "energy_above_that_mixture_meV_per_atom": 18}, "structure": {"cell": {"a": 3.531, "c": 17.659}, "sites": [["Ni", "1a", 0, 0, 0], ["Ni", "2e", 0, 0.5, 0.5], ["Ni", "2g", 0, 0, 0.1997], ["Ni", "2g", 0, 0, 0.4], ["Ni", "4i", 0, 0.5, 0.0995], ["Ni", "4i", 0, 0.5, 0.2999], ["Zn", "2h", 0.5, 0.5, 0.2001], ["Zn", "2h", 0.5, 0.5, 0.3999], ["Al", "1c", 0.5, 0.5, 0]], "relaxed_in": "r²SCAN", "before_relaxation": {"source": "a calculated one from the Alexandria database", "space_group": "P4/mmm", "cell": {"a": 3.562, "c": 18.022}, "sites": [["Ni", "1a", 0, 0, 0], ["Ni", "2e", 0, 0.5, 0.5], ["Ni", "2g", 0, 0, 0.1994], ["Ni", "2g", 0, 0, 0.4], ["Ni", "4i", 0, 0.5, 0.0991], ["Ni", "4i", 0, 0.5, 0.2999], ["Zn", "2h", 0.5, 0.5, 0.1998], ["Zn", "2h", 0.5, 0.5, 0.3999], ["Al", "1c", 0.5, 0.5, 0]]}}, "notes_on_the_results": {"notes": ["The relaxed crystal is itself among the listed phases, one from Alexandria."]}, "run_times": {"relaxation_and_ground_state": ["The learned potential PET-OMat, first guess at the structure, which DFT may not use (20 atoms): 9 s on 4 vCPUs (Intel Xeon).", "r²SCAN single point, 24 runs (20 atoms): from 18 s (144 k-points, light settings) to 70 s (144 k-points, spin-polarised, light settings) on 4 vCPUs, summing to 17 min.", "r²SCAN single point, 25 runs (spin-polarised): from 24 s (20 atoms, 144 k-points, light settings) to 2.4 min (40 atoms, 81 k-points, light settings) on 16 vCPUs, summing to 21 min.", "r²SCAN relaxation, 2 runs (20 atoms, spin-polarised): 42 s (256 k-points, 6 steps) and 2.5 min (1,014 k-points, 5 steps) on 16 vCPUs (AMD EPYC).", "r²SCAN single point with band energies (20 atoms, 1,014 k-points, bands at 130 k-points, spin-polarised): 47 s on 16 vCPUs (AMD EPYC).", "Together these used 7.8 vCPU-hours."]}}